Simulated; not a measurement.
{"formula": "Mg3MnSe4", "space_group": "Pmn2_1", "property": "lattice thermal conductivity", "of": {"temperature_K": 600}, "method": {"name": "the phonons' Boltzmann equation with three-phonon, four-phonon and isotope scattering but none by spins, and wave-like tunnelling between branches, on forces from r²SCAN+rVV10", "program": "The DFT code, phono3py 4.13 and FourPhonon 1.3, with our own scripts for the force constants", "known_error": "In our tests near 300 K, some in PBEsol, crystals that were too anharmonic for this method or had imaginary modes came out at 0.3 to 4 times the measured value."}, "notes": ["The crystal is taken as perfectly ordered, and any mixing of its elements on one kind of site, as in a solid solution, would usually lower the conductivity, and greatly if their masses differ widely.", "An element's sites are numbered in the order in which the structure lists them.", "Wavevectors q are in the reciprocal axes of the conventional cell.", "The remaining notes are on the crystal's structure and ground state.", "Without a U, the gap in r²SCAN+rVV10 of a compound with moments on an open d shell can be several times too narrow.", "r²SCAN+rVV10 can choose the wrong magnetic order, or give one to a crystal that really has none."], "caution": "Some of these results are doubtful; see the notes after them.", "structure": {"cell": {"a": 8.386, "b": 7.261, "c": 6.782}, "sites": [["Mg", "2a", 0, 0.1652, 0], ["Mg", "4b", 0.2504, 0.6671, -0.0004], ["Mn", "2a", 0, 0.8327, 0.4993], ["Se", "2a", 0, 0.1633, 0.6207], ["Se", "2a", 0, 0.8322, 0.1249], ["Se", "4b", 0.2483, 0.6678, 0.6204]], "relaxed_in": "r²SCAN+rVV10", "starting_structure": "a guess, made by putting other elements into another crystal's structure, and relaxing or resizing it with learned potentials"}, "values": {"conductivity_W_per_m_K": null}, "ground_state": {"method": "r²SCAN+rVV10", "program": "dft", "energy_above_hull_meV_per_atom": 29, "magnetic_order": "antiferromagnetic"}, "notes_on_the_results": {"notes": ["The conductivity isn't settled, since in displacements as large as thermal motion's at 600 K the cubic forces are 31.3% of the harmonic ones, and we trust force constants of the lattice at rest only up to 30%. Its phonons' widths are on average 2.7% of their frequencies. The fitted force constants give no imaginary phonon.", "The solution itself came to 5.56 W/(m K), as a mean over directions. That and the figures below may be far off, and count as no values. In our tests, crystals that were too anharmonic mostly came out at 0.4 to 0.9 times their measured conductivities, but CuI at 4 times. The force constants were fitted to the forces in 46 randomly displaced supercells, with Born charges found by perturbation theory with PBEsol+U, on the crystal as relaxed in that, with a U of 3.9 eV on Mn.", "By direction, the solution came to 5.39 W/(m K) along a, 5.36 along b and 5.94 along c.", "The forces are those of the antiferromagnetic state that was calculated, at 0 K. Its spins then have less symmetry than the crystal, so the fit averages the force constants over their domains, and misses the harmonic forces by 0.6%. Heat that the spins carry is left out, and so is their scattering of phonons. That scattering would lower the lattice's part, above all where the spins are disordered. In our test at 300 K, MnF₂, MnO and MnTe, and NiO and Fe₂O₃ with a U, came out at 0.7 to 1.4 times their measured conductivities, but Cr₂O₃ at 3.4 times.", "The heat capacity is 1.57 MJ/(m³ K). In displacements as large as classical thermal motion's, the cubic forces are 31% of the harmonic ones. The strongest bonds set that figure, which says little of a loosely held atom. Over all the modes, most of which carry little heat, the phonons' widths are on average 2.7% of their frequencies, and would be 1.1% without four-phonon scattering. Four-phonon collisions make 30% of the scattering of those that carry the heat.", "Half of the heat is carried by phonons below 38 cm⁻¹, and nine tenths below 95, in a spectrum that reaches 330 and whose widest gap runs from 171 to 211. Half is carried by free paths of over 62 nm, in modes that hold 1.3% of the heat capacity. Half is carried by phonons that are faster than 2.1 km/s, and half by those that live longer than 29 ps. These medians follow whichever modes still carry the heat, so more scattering can raise them.", "By frequency, in steps of 20 cm⁻¹ from zero, the shares of the heat are 12, 40, 20, 12, 9 and 4%, with 4% above 120. By branch, counted from the lowest at each wavevector, the first 6 carry 19, 23, 24, 3, 2 and 2%, and the other 42 together 26%.", "These are the 8 modes with the largest shares of the heat on this mesh of 441 wavevectors, each with its number of equivalent wavevectors, its frequency, speed and lifetime, and their joint share: branch 3 at q = (1/7, 0, 1/9), ×4, 35 cm⁻¹, 4.3 km/s, 72 ps, 3.5%; branch 3 at q = (0, 1/7, 1/9), ×4, 38 cm⁻¹, 4.4 km/s, 59 ps, 3.2%; branch 3 at q = (0, 0, 1/9), ×2, 27 cm⁻¹, 4.8 km/s, 93 ps, 3.1%; branch 3 at q = (1/7, 1/7, 0), ×4, 38 cm⁻¹, 4.3 km/s, 59 ps, 3.0%; branch 3 at q = (0, 1/7, 0), ×2, 30 cm⁻¹, 4.4 km/s, 84 ps, 3.0%; branch 3 at q = (1/7, 0, 0), ×2, 25 cm⁻¹, 4.4 km/s, 90 ps, 2.6%; branch 3 at q = (1/7, 1/7, 1/9), ×8, 45 cm⁻¹, 4.2 km/s, 27 ps, 2.3%; branch 2 at q = (1/7, 0, 1/9), ×4, 18 cm⁻¹, 2.5 km/s, 90 ps, 1.5%. The modes nearest Γ also stand for the longer waves that the mesh misses, so their shares, and those of the lowest frequencies, depend on the mesh. The four-phonon rates are sampled at random, so the lifetime and share of a mode that is scattered mostly that way can be far off.", "It would be 47% higher without four-phonon scattering, 2% higher with one isotope of each element, and 1% lower by relaxation times, which treat every collision as resisting the flow. Tunnelling between modes gives 4% of it, or 0.25 W/(m K), which is left out of the shares of the heat above. Our own correction for the longest sound waves, which phono3py's mesh samples poorly, gives 12% of the conductivity. In grains of 100 nm, whose walls scatter every phonon, it is 3.39 W/(m K), or 61% as much. That includes 0.25 W/(m K) of tunnelling, which was calculated again with the walls' scattering added to the modes' widths. Of the heat in those grains, tunnelling aside, half is carried below 55 cm⁻¹ and nine tenths below 111, and the lowest three branches carry 48%. With tunnelling, the conductivity within such a grain is 3.28 W/(m K) along a, 3.19 along b and 3.70 along c. Tunnelling isn't calculated again for the mean values without four-phonon scattering and with one isotope of each element, but is held at 0.25 W/(m K).", "By the fitted force constants, the lowest optical mode at Γ is 51 cm⁻¹, moving the atoms mostly along a, with 66% of its kinetic energy on Se (59% on Se3), 24% on Mn and 10% on Mg; and the lowest mode of the waves that double the cell, at q = (0, 1/2, 0), is 39 cm⁻¹, moving the atoms mostly along a, with 69% of its kinetic energy on Se (45% on Se3 and 12% on Se1), 18% on Mn and 14% on Mg. Under 40 cm⁻¹ the fit can be off by tens of cm⁻¹, and can hide a weak instability. A mode can be low because its atoms are heavy, so these shares needn't show which atom is held most loosely.", "A separate calculation of its harmonic spectrum, by frozen waves, found no imaginary mode at its own wavevectors."]}, "run_times": {"this_property": ["Drawing of randomly displaced supercells: 3 s on 4 vCPUs (AMD EPYC).", "r²SCAN+rVV10 single point, 50 runs (spin-polarised): from 36 s (96 atoms, 3 k-points) to 4.0 min (160 atoms, 4 k-points) on 16 vCPUs (AMD EPYC), summing to 68 min.", "PBEsol+U single point, 2 runs (32 atoms, spin-polarised): 17 s (16 k-points) and 46 s (54 k-points) on 16 vCPUs (AMD EPYC).", "PBEsol+U relaxation (32 atoms, 16 k-points, spin-polarised, 4 steps): 26 s on 16 vCPUs (AMD EPYC).", "PBEsol+U single point with band energies, 3 runs (32 atoms, 54 k-points, spin-polarised): from 48 s (bands at 6 k-points) to 2.6 min (bands at 59 k-points) on 16 vCPUs (AMD EPYC), summing to 4.4 min.", "PBEsol+U DFPT permittivity and Born charges with their ground state (32 atoms, 16 k-points, further k-points of its own for the field's response, spin-polarised): 6.2 min on 16 vCPUs (AMD EPYC).", "phono3py and FourPhonon, phonon Boltzmann transport with three-phonon scattering and randomly sampled four-phonon processes, after a fit of force constants to given forces (16 atoms, 441 three-phonon q-points): 3.0 min on 16 vCPUs (AMD EPYC).", "Together these used 22 vCPU-hours."]}}